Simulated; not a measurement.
{"title": "GeH₄(g) + H* → GeH₃* + H₂(g), at a surface Si atom on H-covered Si(001)-2×1, with one C atom just under the site", "sort": "exchange with a surface group", "process": "epitaxy on Si from the vapour, or its doping, pretreatment or contamination", "equation": "GeH₄(g) + H* → GeH₃* + H₂(g)", "surface": "H-covered Si(001)-2×1, with one C atom just under the site: rows of dimers, eight to a cell. Each dangling bond bears H. The site is a surface Si atom. In the equation, * marks a group on the surface.", "molecules": ["germane"], "series": [{"series": "exchange with a surface group, as a guest atom changes (reaction: GeH₄(g) + H* → GeH₃* + H₂(g); crystal: Si; face: (001)-2×1; cover of the other sites: H; at a surface Si atom)", "what_changes": "a guest atom", "here": "with one C atom just under the site"}, {"series": "exchange with a surface group, as the reaction changes (crystal: Si; face: (001)-2×1; cover of the other sites: H; a guest atom: with one C atom just under the site; at a surface Si atom)", "what_changes": "the reaction", "here": "GeH₄(g) + H* → GeH₃* + H₂(g)"}], "method": {"slab": "The slab has 7 atomic layers, and was built at the bulk's r²SCAN+rVV10 lattice constants. Its lowest two layers are held, as is the underside's ending of H. The top's reconstruction and cover were chosen, and weren't tested against others. For this record DFT relaxed all but the 64 held atoms of the slab's 160 (Si₁₁₁CH₄₈), in a periodic cell of 15.37 by 15.37 Å at 90° (2.36 nm²) that is 27.5 Å high.", "dft": "Plane-wave PAW DFT in our DFT code, with a cutoff of 510 eV (around which the plane waves fade out), the single k-point (0.25, 0.25), Gaussian smearing of 0.02 eV and a dipole correction. Each gas is one molecule in a box, at the same cutoff. Structures were converged on r²SCAN+rVV10's own forces, to 0.03 eV/Å unless a doubt says otherwise, by our optimiser, in which a learned potential only chooses the next point. Each energy is then a single point with a search for lower electronic states, magnetic ones included. The values in HSE06-D3(BJ), rev-vdW-DF2, RPBE and ωB97M-V are such single points on r²SCAN+rVV10's structures, and not those methods' own minima or saddles. RPBE has no dispersion term, so can put a state that dispersion binds, as it does a large adsorbed molecule, far too high. The values on a finer k-mesh are single points on the same structures. VASP 6.6.1 repeated r²SCAN+rVV10's single points, with its own PAW datasets and a cutoff of 600 eV.", "search": "Paths were searched with the potential PET-MAD (PET-MAD-S 1.6, learned from r²SCAN without spin), with D3(BJ) added. From 2 choices of reacting atoms it relaxed 112 poses with the bonds half made, tried to climb from 16 of them to saddles, and drove the bonds from 10 other starts, and found 10 paths, repeats included. The choices were of these sorts: the two bonds swap partners; the molecule's Ge atom gives one of its own H atoms to the leaving group, and takes the surface's. 3 of the lowest paths were then tried in DFT. The record gives one that runs downhill from the gas if there is one, and otherwise the lowest, preferring those without side reactions. Each saddle has a negative curvature in DFT, and was followed down on both sides. A lower path, or another reaction altogether, may exist. Any barrier between the gas and the path's start wasn't searched for in DFT.", "clusters": "A value “on a cluster” is the slab's in ωB97M-V, plus the named method's less ωB97M-V's on CH14GeSi3, which is cut from each structure around the reacting atoms, with H on its 8 cut bonds. A gas is its own cluster. Those runs are our DFT code's, all-electron and scalar-relativistic, with the functionals in x2c-TZVPPall with added diffuse functions, and with no counterpoise correction. CCSD(T) is on restricted Hartree–Fock orbitals, with a frozen core and frozen natural orbitals, in x2c-TZVPPall, and MP2 adds the step to x2c-QZVPPall with diffuse functions, without extrapolating. Whatever the cluster leaves out, such as most of a molecule's binding by dispersion, stays the hybrid's. As a test of the cut, the change from r²SCAN+rVV10 to ωB97M-V in the barrier differs by 0.00 eV between cluster and slab, or 0% of that value.", "zero_point_terms": "They are harmonic, from the vibrations of 11 atoms at and around the reacting bonds, with all the others held. Each is for r²SCAN+rVV10's own states, and needn't suit a method whose value is between others.", "warnings": "The optimiser's points go through the program's interface for dynamics, which can warn of a trajectory's energy whenever the search jumps to an unrelated structure. A real change of electronic state at a given structure shows against its single point, and is then listed as a doubt."}, "known_errors": ["This sort of step hasn't been checked against measurements. Where 17 of our saddles' energies from the gas were set against experiments, mostly for small molecules on silicon and metals, r²SCAN+rVV10 was off by 0.38 eV on average (70% of their mean size), and too low in 16. On the same structures the error was 0.30 eV (55%) in rev-vdW-DF2, 0.28 eV (51%) in RPBE.", "In 94 random steps of this kind, a second search with two to four times the tries found a path more than 0.1 eV lower, or one with no barrier, in 6, where barriers averaged 1.0 eV. Six slower ones hadn't ended, and neither search can find a mechanism that wasn't among its routes.", "On our structures, mostly of non-metals, VASP's single points repeated 133 of r²SCAN+rVV10's barriers to 0.008 eV on average (1% of their mean size), and 159 reaction energies to 0.012 eV (1%). A finer k-mesh moved such values by under 0.01 eV on average (under 1%), and by 0.17 eV at most.", "Energies are electronic ones, extrapolated to no smearing, with no zero-point, thermal or entropy terms and no spin–orbit coupling. They hold for this slab and coverage, and the slab's size wasn't varied for this case."], "reacting_bonds": {"site_and_mechanism": "the molecule's Ge atom gives one of its own H atoms to the leaving group, and takes the surface's", "bonds_to_form": ["Ge161–Si11", "Ge161–H159", "H163–H162"], "bonds_to_break": ["Ge161–H162", "Ge161–H163", "Si11–H159"]}, "outcome": "Two saddles were found on the path.", "values": [{"quantity": "barrier", "definition": "The energy of saddle 1 less that of the path's start. It's the path's largest rise from a minimum to a later saddle.", "eV": {"r²SCAN+rVV10": 2.09, "CCSD(T) on a cluster": 2.24, "HSE06-D3(BJ)": 2.15, "rev-vdW-DF2": 1.95, "RPBE": 1.99, "ωB97M-V": 2.27, "r²SCAN+rVV10 on a finer k-mesh": 2.09, "r²SCAN+rVV10 in VASP": 2.08}, "agreement": "The slab's 4 methods with dispersion span 0.32 eV, or 15% of r²SCAN+rVV10's value.", "zero_point_term_to_add_eV": {"r²SCAN+rVV10": -0.12}}, {"quantity": "saddle's energy from the gas", "definition": "The energy of saddle 1 less that of the reactants apart. It's negative where the saddle lies below the gas's level.", "eV": {"r²SCAN+rVV10": 1.89, "CCSD(T) on a cluster": 1.97, "HSE06-D3(BJ)": 1.84, "rev-vdW-DF2": 1.74, "RPBE": 2.19, "ωB97M-V": 1.98, "r²SCAN+rVV10 on a finer k-mesh": 1.89, "r²SCAN+rVV10 in VASP": 1.87}, "agreement": "The slab's 4 methods with dispersion agree on the sign, and span 0.24 eV, or 13% of r²SCAN+rVV10's value. RPBE, without dispersion, has the same sign as r²SCAN+rVV10.", "zero_point_term_to_add_eV": {"r²SCAN+rVV10": -0.09}}, {"quantity": "reverse barrier", "definition": "The energy of saddle 1 less that of the path's end. It's the largest such rise on the way back from the path's end.", "eV": {"r²SCAN+rVV10": 2.17, "CCSD(T) on a cluster": 2.29, "HSE06-D3(BJ)": 2.27, "rev-vdW-DF2": 2.08, "RPBE": 2.11, "ωB97M-V": 2.26, "r²SCAN+rVV10 on a finer k-mesh": 2.17, "r²SCAN+rVV10 in VASP": 2.17}, "agreement": "The slab's 4 methods with dispersion span 0.19 eV, or 9% of r²SCAN+rVV10's value.", "zero_point_term_to_add_eV": {"r²SCAN+rVV10": -0.03}}, {"quantity": "largest rise", "definition": "Each method's own largest rise from one state to a later one, between the reactants and the products, among the states that it calculated. In r²SCAN+rVV10 it's from the path's start to saddle 1.", "eV": {"r²SCAN+rVV10": 2.09, "CCSD(T) on a cluster": 2.24, "HSE06-D3(BJ)": 2.15, "rev-vdW-DF2": 1.95, "RPBE": 2.19, "ωB97M-V": 2.27, "r²SCAN+rVV10 on a finer k-mesh": 2.09, "r²SCAN+rVV10 in VASP": 2.08}, "agreement": "The slab's 4 methods with dispersion span 0.32 eV, or 15% of r²SCAN+rVV10's value.", "zero_point_term_to_add_eV": {"r²SCAN+rVV10": -0.12}}, {"quantity": "adsorption energy", "definition": "The energy of the path's start less that of the reactants apart. It's negative where the gas binds, before it reacts. Only places near the reacting sites were searched.", "eV": {"r²SCAN+rVV10": -0.2, "CCSD(T) on a cluster": -0.27, "HSE06-D3(BJ)": -0.31, "rev-vdW-DF2": -0.2, "RPBE": 0.19, "ωB97M-V": -0.29, "r²SCAN+rVV10 on a finer k-mesh": -0.2, "r²SCAN+rVV10 in VASP": -0.21}, "agreement": "The slab's 4 methods with dispersion agree on the sign, and span 0.11 eV, or 55% of r²SCAN+rVV10's value. RPBE, without dispersion, has the opposite sign to r²SCAN+rVV10.", "zero_point_term_to_add_eV": {"r²SCAN+rVV10": 0.03}}, {"quantity": "reaction energy", "definition": "The energy of the products apart less that of the reactants apart. It's negative where the step releases energy. The surface after was relaxed from this path's end, and may not be in its lowest form.", "eV": {"r²SCAN+rVV10": -0.26, "CCSD(T) on a cluster": -0.26, "HSE06-D3(BJ)": -0.37, "rev-vdW-DF2": -0.29, "RPBE": 0.04, "ωB97M-V": -0.23, "r²SCAN+rVV10 on a finer k-mesh": -0.26, "r²SCAN+rVV10 in VASP": -0.27}, "agreement": "The slab's 4 methods with dispersion agree on the sign, and span 0.14 eV, or 54% of r²SCAN+rVV10's value. RPBE, without dispersion, has the opposite sign to r²SCAN+rVV10.", "zero_point_term_to_add_eV": {"r²SCAN+rVV10": -0.11}}, {"quantity": "reaction energy before anything leaves", "definition": "The energy of the path's end less that of the reactants apart.", "eV": {"r²SCAN+rVV10": -0.29, "CCSD(T) on a cluster": -0.32, "HSE06-D3(BJ)": -0.43, "rev-vdW-DF2": -0.34, "RPBE": 0.07, "ωB97M-V": -0.28, "r²SCAN+rVV10 on a finer k-mesh": -0.29, "r²SCAN+rVV10 in VASP": -0.3}, "agreement": "The slab's 4 methods with dispersion agree on the sign, and span 0.15 eV, or 52% of r²SCAN+rVV10's value. RPBE, without dispersion, has the opposite sign to r²SCAN+rVV10.", "zero_point_term_to_add_eV": {"r²SCAN+rVV10": -0.06}}, {"quantity": "desorption energy of what leaves", "definition": "The energy of the products apart less that of the path's end. It includes the surface's relaxation afterwards, and no barrier to it was searched for.", "eV": {"r²SCAN+rVV10": 0.03, "CCSD(T) on a cluster": 0.06, "HSE06-D3(BJ)": 0.06, "rev-vdW-DF2": 0.04, "RPBE": -0.03, "ωB97M-V": 0.06, "r²SCAN+rVV10 on a finer k-mesh": 0.03, "r²SCAN+rVV10 in VASP": 0.03}, "agreement": "The slab's 4 methods with dispersion agree on the sign, and span 0.03 eV.", "zero_point_term_to_add_eV": {"r²SCAN+rVV10": -0.04}}], "rate_constants": {"about": "log₁₀ of rates in s⁻¹ over one saddle at one site, by harmonic transition-state theory. Each takes its method's energies, and r²SCAN+rVV10's quantum vibrations of the atoms that the zero-point terms cover, with those under 50 cm⁻¹ raised to that. The spread is that of the methods with dispersion. It isn't the whole error, since tunnelling, other paths, anharmonic motion and the other atoms' entropy are left out. None is given where a barrier is too low for the theory, or from a molecule that the method binds by under 3kT. They haven't been checked against measurements, and aren't rates of growth or etching.", "tables": [{"of": "From the gas over saddle 1. It's for a free site and an ideal gas at 1 Torr, and holds while adsorbed molecules mostly desorb again. None is given where they would mostly fill the site.", "rates": [{"celsius": 400, "log10_per_second": {"r²SCAN+rVV10": -9.2, "CCSD(T) on a cluster": -9.8, "HSE06-D3(BJ)": -8.8, "rev-vdW-DF2": -8.1, "RPBE": -11.4, "ωB97M-V": -9.9}, "spread_in_decades": 1.8}, {"celsius": 600, "log10_per_second": {"r²SCAN+rVV10": -5.8, "CCSD(T) on a cluster": -6.3, "HSE06-D3(BJ)": -5.5, "rev-vdW-DF2": -5.0, "RPBE": -7.6, "ωB97M-V": -6.4}, "spread_in_decades": 1.4}, {"celsius": 800, "log10_per_second": {"r²SCAN+rVV10": -3.7, "CCSD(T) on a cluster": -4.1, "HSE06-D3(BJ)": -3.5, "rev-vdW-DF2": -3.0, "RPBE": -5.1, "ωB97M-V": -4.1}, "spread_in_decades": 1.1}, {"celsius": 1000, "log10_per_second": {"r²SCAN+rVV10": -2.2, "CCSD(T) on a cluster": -2.5, "HSE06-D3(BJ)": -2.0, "rev-vdW-DF2": -1.6, "RPBE": -3.4, "ωB97M-V": -2.6}, "spread_in_decades": 1.0}]}, {"of": "From the path's start over saddle 1. The molecule can desorb instead, so this doesn't rank gases by how readily they react.", "rates": [{"celsius": 400, "log10_per_second": {"r²SCAN+rVV10": null, "CCSD(T) on a cluster": -2.4, "HSE06-D3(BJ)": -1.7, "rev-vdW-DF2": null, "RPBE": null, "ωB97M-V": -2.6}}, {"celsius": 600, "log10_per_second": {"r²SCAN+rVV10": null, "CCSD(T) on a cluster": 1.4, "HSE06-D3(BJ)": 1.9, "rev-vdW-DF2": null, "RPBE": null, "ωB97M-V": 1.2}}]}]}, "notes": ["Where two minima follow each other on the path, the saddle between them wasn't located. They can differ in conformation or in bonding."], "states": {"about": "All of these are r²SCAN+rVV10's, unless a key names another method. An atom's number is its place in the cell, and a bonded neighbour is any atom within about 1.3 times the sum of the covalent radii, which at a saddle can be a mere contact. Energies count from the surface before the step, with any arriving gas far away. An imaginary wavenumber is from DFT's curvature along a direction that the optimiser's model gave, so its size is a lower limit. Stiff vibrations are the harmonic ones above 1300 cm⁻¹, of the atoms around the reacting bonds alone. Bader's charges are left out where their basins were doubtful, and on a slab with covalent bonds between like atoms, where their signs can mislead. Löwdin's are on another scale, and are too positive by the electrons that their orbitals miss, as their mean shows. A slab's gap and edges are those of the whole thin slab at its k-points, surface states and underside included, so they aren't the material's own. Those points omit Γ, so they can overstate even the slab's gap, and serve only to compare states. Where a molecule has no bound empty level, its LUMO is a state of its box. The dipole is the whole cell's, and is positive where its positive end is on top.", "in_order": [{"state": "the surface before the step", "is": "a minimum", "lengths_Å": {"Si11–H159": 1.49}, "stiff_vibrations_per_cm": [2153, 2160], "bonded_neighbours_Å": {"Si11": "H159 1.49, C23 1.97, Si27 2.40, Si12 2.43", "H159": "Si11 1.49"}, "loewdin_charges_e": {"Si11": 0.41, "H159": -0.06, "mean of all atoms": 0.04}, "gap_eV": {"r²SCAN+rVV10": 1.84, "HSE06-D3(BJ)": 2.3}, "band_edges_from_the_vacuum_eV": {"r²SCAN+rVV10": {"highest_filled": -5.36, "lowest_empty": -3.52}, "HSE06-D3(BJ)": {"highest_filled": -5.61, "lowest_empty": -3.31}}, "dipole_e_Å": 0.21}, {"state": "the arriving gas", "is": "a molecule of GeH₄", "lengths_Å": {"H163–H162": 2.48, "Ge161–H162": 1.52, "Ge161–H163": 1.52}, "stiff_vibrations_per_cm": [2165, 2175, 2176, 2176], "bonded_neighbours_Å": {"Ge161": "H162 1.52, H165 1.52, H164 1.52, H163 1.52", "H162": "Ge161 1.52", "H163": "Ge161 1.52"}, "loewdin_charges_e": {"Ge161": 0.39, "H162": -0.04, "H163": -0.04, "mean of all atoms": 0.04}, "homo_lumo_gap_eV": {"r²SCAN+rVV10": 8.5, "HSE06-D3(BJ)": 8.66}}, {"state": "the path's start", "is": "a minimum", "energy_eV": -0.2, "lengths_Å": {"Ge161–Si11": 4.17, "Ge161–H159": 3.13, "H163–H162": 2.49, "Ge161–H162": 1.52, "Ge161–H163": 1.52, "Si11–H159": 1.49}, "stiff_vibrations_per_cm": [2139, 2154, 2156, 2159, 2164, 2169], "bonded_neighbours_Å": {"Si11": "H159 1.49, C23 1.96, Si27 2.41, Si12 2.43", "H159": "Si11 1.49", "Ge161": "H162 1.52, H164 1.52, H165 1.52, H163 1.52", "H162": "Ge161 1.52", "H163": "Ge161 1.52"}, "loewdin_charges_e": {"Si11": 0.41, "H159": -0.07, "Ge161": 0.36, "H162": -0.04, "H163": -0.07, "mean of all atoms": 0.04}, "gap_eV": {"r²SCAN+rVV10": 1.84, "HSE06-D3(BJ)": 2.3}, "dipole_e_Å": 0.22}, {"state": "saddle 1", "is": "a saddle", "energy_eV": 1.89, "lengths_Å": {"Ge161–Si11": 3.98, "Ge161–H159": 2.92, "H163–H162": 1.25, "Ge161–H162": 1.7, "Ge161–H163": 1.56, "Si11–H159": 1.49}, "angles_deg": {"H162–Ge161–Si11": 165, "H163–Ge161–Si11": 122, "H159–Si11–Ge161": 37, "H162–Ge161–H159": 161, "H163–Ge161–H159": 135, "Si11–H159–Ge161": 126, "Ge161–H162–H163": 61, "Ge161–H163–H162": 74}, "imaginary_wavenumber_per_cm": 1162, "stiff_vibrations_per_cm": [1582, 2047, 2115, 2141, 2153, 2160], "bonded_neighbours_Å": {"Si11": "H159 1.49, C23 1.96, Si27 2.40, Si12 2.43", "H159": "Si11 1.49", "Ge161": "H165 1.53, H164 1.53, H163 1.56, H162 1.70", "H162": "Ge161 1.70", "H163": "Ge161 1.56"}, "loewdin_charges_e": {"Si11": 0.41, "H159": -0.07, "Ge161": 0.04, "H162": 0.08, "H163": 0.08, "mean of all atoms": 0.04}, "gap_eV": {"r²SCAN+rVV10": 1.84, "HSE06-D3(BJ)": 2.3}, "dipole_e_Å": 0.16}, {"state": "intermediate 1", "is": "a minimum", "energy_eV": 0.93, "lengths_Å": {"Ge161–Si11": 2.6, "Ge161–H159": 1.91, "H163–H162": 0.74, "Ge161–H162": 4.36, "Ge161–H163": 4.38, "Si11–H159": 1.58}}, {"state": "intermediate 2", "is": "a minimum", "energy_eV": 0.91, "lengths_Å": {"Ge161–Si11": 2.62, "Ge161–H159": 1.92, "H163–H162": 0.74, "Ge161–H162": 4.86, "Ge161–H163": 5.21, "Si11–H159": 1.57}}, {"state": "saddle 2", "is": "a saddle", "energy_eV": 1.04, "lengths_Å": {"Ge161–Si11": 2.4, "Ge161–H159": 1.71, "H163–H162": 0.74, "Ge161–H162": 4.38, "Ge161–H163": 4.41, "Si11–H159": 1.84}, "angles_deg": {"H162–Ge161–Si11": 151, "H163–Ge161–Si11": 156, "H159–Si11–Ge161": 45, "H162–Ge161–H159": 118, "H163–Ge161–H159": 128, "Si11–H159–Ge161": 85, "Ge161–H162–H163": 88, "Ge161–H163–H162": 83}, "imaginary_wavenumber_per_cm": 350, "stiff_vibrations_per_cm": [1521, 2051, 2083, 2155, 4416], "bonded_neighbours_Å": {"Si11": "H159 1.84, C23 1.96, Ge161 2.40, Si27 2.40, Si12 2.46", "H159": "Ge161 1.71, Si11 1.84", "Ge161": "H165 1.54, H164 1.54, H159 1.71, Si11 2.40", "H162": "H163 0.74", "H163": "H162 0.74"}, "loewdin_charges_e": {"Si11": 0.44, "H159": 0.01, "Ge161": 0.03, "H162": 0.04, "H163": 0.03, "mean of all atoms": 0.04}, "gap_eV": {"r²SCAN+rVV10": 1.78, "HSE06-D3(BJ)": 2.22}, "dipole_e_Å": 0.17}, {"state": "the path's end", "is": "a minimum", "energy_eV": -0.29, "lengths_Å": {"Ge161–Si11": 2.38, "Ge161–H159": 1.53, "H163–H162": 0.74, "Ge161–H162": 5.87, "Ge161–H163": 6.08, "Si11–H159": 3.21}, "stiff_vibrations_per_cm": [2112, 2126, 2131, 2153, 4407], "bonded_neighbours_Å": {"Si11": "C23 1.98, Ge161 2.38, Si27 2.41, Si12 2.43", "H159": "Ge161 1.53", "Ge161": "H165 1.53, H164 1.53, H159 1.53, Si11 2.38", "H162": "H163 0.74", "H163": "H162 0.74"}, "loewdin_charges_e": {"Si11": 0.3, "H159": -0.03, "Ge161": 0.22, "H162": 0.04, "H163": 0.03, "mean of all atoms": 0.04}, "gap_eV": {"r²SCAN+rVV10": 1.84, "HSE06-D3(BJ)": 2.3}, "dipole_e_Å": 0.2}, {"state": "the surface after the step", "is": "a minimum", "lengths_Å": {"Ge161–Si11": 2.38, "Ge161–H159": 1.53, "Si11–H159": 3.21}, "stiff_vibrations_per_cm": [2111, 2125, 2132, 2154], "bonded_neighbours_Å": {"Si11": "C23 1.98, Ge161 2.38, Si27 2.41, Si12 2.43", "H159": "Ge161 1.53", "Ge161": "H165 1.53, H164 1.53, H159 1.53, Si11 2.38"}, "loewdin_charges_e": {"Si11": 0.3, "H159": -0.03, "Ge161": 0.22, "mean of all atoms": 0.04}, "gap_eV": {"r²SCAN+rVV10": 1.84, "HSE06-D3(BJ)": 2.3}, "band_edges_from_the_vacuum_eV": {"r²SCAN+rVV10": {"highest_filled": -5.37, "lowest_empty": -3.53}, "HSE06-D3(BJ)": {"highest_filled": -5.62, "lowest_empty": -3.32}}, "dipole_e_Å": 0.2}, {"state": "the leaving gas", "is": "a molecule of H₂", "lengths_Å": {"H163–H162": 0.74}, "stiff_vibrations_per_cm": [4431], "bonded_neighbours_Å": {"H162": "H163 0.74", "H163": "H162 0.74"}, "loewdin_charges_e": {"H162": 0.04, "H163": 0.04, "mean of all atoms": 0.04}, "homo_lumo_gap_eV": {"r²SCAN+rVV10": 10.91, "HSE06-D3(BJ)": 11.49}}]}, "structures": {"about": "Positions in Å of the reacting groups and the atoms that hold them, with the vacuum along +z. The slab is periodic in its plane, so two bonded atoms may be printed a cell apart. The minima and saddles are r²SCAN+rVV10's.", "the path's start": "Si11 8.26 7.33 14.61; Si12 10.66 7.61 14.91; C23 7.90 5.76 13.49; Si27 7.75 9.51 13.73; H159 7.60 7.10 15.93; Ge161 6.32 9.32 17.73; H162 5.92 10.58 18.47; H163 5.85 9.41 16.28; H164 7.84 9.18 17.75; H165 5.68 8.10 18.38", "saddle 1": "Si11 8.28 7.33 14.61; Si12 10.67 7.61 14.90; C23 7.90 5.76 13.49; Si27 7.75 9.51 13.74; H159 7.66 7.08 15.94; Ge161 6.13 9.04 17.49; H162 4.88 9.75 18.41; H163 4.94 10.00 17.19; H164 7.06 9.71 18.51; H165 5.57 7.73 18.04", "saddle 2": "Si11 8.20 7.36 14.57; Si12 10.63 7.60 14.88; C23 7.90 5.76 13.48; Si27 7.76 9.55 13.69; H159 8.19 7.66 16.39; Ge161 6.51 7.39 16.27; H162 3.87 9.58 18.99; H163 3.31 9.17 18.73; H164 6.26 8.84 16.71; H165 6.59 6.52 17.54", "the path's end": "Si11 8.25 7.34 14.63; Si12 10.65 7.62 14.90; C23 7.90 5.76 13.49; Si27 7.76 9.50 13.70; H159 6.92 8.55 17.29; Ge161 7.21 7.15 16.76; H162 2.17 9.81 18.16; H163 1.66 9.31 17.95; H164 5.89 6.40 16.65; H165 8.09 6.43 17.79"}, "run_times": ["relaxations with the learned potential PET-MAD and D3(BJ) (160 atoms): 36 s on 8 vCPUs (AMD EPYC).", "search for the step's paths with the learned potential PET-MAD and D3(BJ) (165 atoms): 3,264 s on 16 vCPUs (AMD EPYC).", "r²SCAN+rVV10 relaxation in our DFT code, with the learned potential PET-MAD choosing the steps, 5 runs (160 to 165 atoms): 77 to 160 s each on 16 vCPUs (AMD EPYC).", "r²SCAN+rVV10 single point in our DFT code, with a search for lower electronic states, 11 runs (160 to 165 atoms): 125 to 211 s each on 16 vCPUs (AMD EPYC, Intel Xeon).", "r²SCAN+rVV10 relaxation of a molecule in our DFT code, with the learned potential PET-MAD choosing the steps, 2 runs (2 to 5 atoms): 18 to 27 s each on 8 vCPUs (AMD EPYC).", "r²SCAN+rVV10 single point of a molecule in our DFT code, with a search for lower electronic states, 4 runs (2 to 5 atoms): 19 to 30 s each on 8 vCPUs (AMD EPYC, Intel Xeon).", "r²SCAN+rVV10 search for saddles and their ends in our DFT code, with the learned potential PET-MAD choosing the steps (165 atoms): 2,895 s on 16 vCPUs (AMD EPYC).", "rev-vdW-DF2 single point of a molecule in our DFT code, with a search for lower electronic states, 2 runs (2 to 5 atoms): 11 to 16 s each on 8 vCPUs (AMD EPYC).", "RPBE single point of a molecule in our DFT code, with a search for lower electronic states, 2 runs (2 to 5 atoms): 6 to 10 s each on 8 vCPUs (AMD EPYC).", "HSE06-D3(BJ) single point of a molecule in our DFT code, with a search for lower electronic states, 2 runs (2 to 5 atoms): 16 s each on 8 vCPUs (AMD EPYC).", "ωB97M-V single point of a molecule in our DFT code, with a search for lower electronic states, 2 runs (2 to 5 atoms): 36 to 41 s each on 8 vCPUs (AMD EPYC, Intel Xeon).", "rev-vdW-DF2 single point in our DFT code, with a search for lower electronic states (160 atoms): 80 s on 16 vCPUs (AMD EPYC).", "RPBE single point in our DFT code, with a search for lower electronic states (160 atoms): 57 s on 16 vCPUs (AMD EPYC).", "HSE06-D3(BJ) single point in our DFT code, with a search for lower electronic states (160 atoms): 26 s on one H200.", "ωB97M-V single point in our DFT code, with a search for lower electronic states (160 atoms): 73 s on one H200.", "r²SCAN+rVV10 single point in our DFT code, with a search for lower electronic states (160 atoms): 328 s on 32 vCPUs (AMD EPYC).", "rev-vdW-DF2 single points on 5 structures in our DFT code, with a search for lower electronic states (165 atoms): 597 s on 16 vCPUs (AMD EPYC).", "RPBE single points on 5 structures in our DFT code, with a search for lower electronic states (165 atoms): 337 s on 16 vCPUs (AMD EPYC).", "HSE06-D3(BJ) single points on 5 structures in our DFT code, with a search for lower electronic states (165 atoms): 104 s on one H200.", "ωB97M-V single points on 5 structures in our DFT code, with a search for lower electronic states (165 atoms): 396 s on one H200.", "r²SCAN+rVV10 single points on 5 structures in our DFT code, with a search for lower electronic states (165 atoms): 1,295 s on 32 vCPUs (AMD EPYC).", "r²SCAN+rVV10 force constants by finite differences in our DFT code, 6 runs (160 to 165 atoms): 568 to 1,204 s each on 16 vCPUs (AMD EPYC).", "r²SCAN+rVV10 force constants by finite differences in our DFT code, 2 runs (2 to 5 atoms): 36 to 53 s each on 8 vCPUs (AMD EPYC).", "single points of a molecule or a capped cluster in HSE06-D3(BJ), ωB97M-V, r²SCAN+rVV10, in a triple-zeta basis, in our DFT code, 8 runs (2 to 19 atoms): 4 to 16 s each on 8 vCPUs (AMD EPYC, Intel Xeon).", "CCSD(T) of a molecule or a capped cluster in a triple-zeta basis, with MP2 in a quadruple-zeta one, in our DFT code, 3 runs (2 to 14 atoms): 4 to 46 s each on 8 vCPUs (AMD EPYC).", "CCSD(T) of a molecule or a capped cluster in a triple-zeta basis, with MP2 in a quadruple-zeta one, in our DFT code, 5 runs (17 to 19 atoms): 39 to 65 s each on 16 vCPUs (AMD EPYC)."]}